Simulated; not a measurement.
{"formula": "Sc3Mg8", "space_group": "R-3m", "property": "orbital make-up of the electronic states", "method": {"name": "r²SCAN, with Löwdin's projections of the states", "program": "our DFT code", "known_error": "In our tests on 61 crystals, our DFT code and VASP agreed within 0.05 eV on a centre and 1 point on a share nine times in ten, but another choice of orbitals often changes a share by 10 to 60% of itself, and typically moves a centre by 0.1 eV, or by 0.3 for an early metal's d and 0.7 for a metal's p."}, "notes": ["Our DFT code projects the states on free atoms' orbitals, made orthogonal by Löwdin's method, and our own script averages over energy, so counts and shares are approximate.", "A shell's centre is the mean energy of the middle 80% of its filled states, over all its element's atoms, and its marks are the means around their 10% and 90% points. Its count includes its share of the bonds, so a formally empty shell has one too.", "Energies are from the Fermi level, and states are counted down to −17 eV. A shell may have gaps between its marks, so its centre is a mean and needn't be a level. Weight in a distant band can pull a mark far out, and the centre too.", "Densities of states are of both spins, and are converged to about 5%, except beside narrow peaks and in dips. Those at the Fermi level are averaged over about 0.1 eV, so beside a steep edge they take in its tail.", "The rest of the states lies in shells that aren't named, such as most elements' outer s, or in no orbital, as between the atoms. Most metals' empty p shells aren't projected on, so their neighbours' counts and shares take in part of that weight.", "The d shell of Sc is wide enough to take in part of the neighbours' states, so its weight in the filled states and at the Fermi level can be too high."], "caution": "The crystal's structure or ground state is in some doubt; see the notes after the results.", "structure": {"cell": {"a": 5.044, "c": 33.905}, "sites": [["Sc", "3a", 0, 0, 0], ["Sc", "6c", 0, 0, 0.4533], ["Mg", "6c", 0, 0, 0.0897], ["Mg", "6c", 0, 0, 0.1782], ["Mg", "6c", 0, 0, 0.2721], ["Mg", "6c", 0, 0, 0.3629]], "relaxed_in": "r²SCAN", "starting_structure": "a calculated one from the Alexandria database"}, "values": {"filled_shells": {"Sc 3d": {"electrons_per_atom": 2.3, "centre_eV": -1.06, "lower_mark_eV": -2.8, "upper_mark_eV": -0.2}}, "states_at_the_fermi_level_per_eV_per_atom": 0.56, "mean_states_per_eV_per_atom_in_ranges_from_the_fermi_level": {"−1.5 to 0 eV": 0.61, "−0.3 to 0 eV": 0.55, "0 to 0.3 eV": 0.66, "0 to 1.5 eV": 0.92}, "shares_at_the_fermi_level_percent": {"Sc 3d": 61, "the rest": 39}, "states_at_the_fermi_level_per_eV_per_atom_of_its_element": {"Sc 3d": 1.26}}, "ground_state": {"method": "r²SCAN", "program": "our DFT code", "energy_above_hull_meV_per_atom": 13, "magnetic_order": "antiferromagnetic", "kind_of_order_is_decided_in_this_method": false}, "notes_on_the_results": {"notes": ["Within 1.5 eV of the Fermi level the density of states, per eV and atom and averaged over about 0.1 eV, is highest (1.77) at the upper end of that range. Within 1.5 eV of the Fermi level it is lowest (0.45) at the lower end of that range.", "The remaining notes are on the crystal's structure and ground state.", "The magnetic order is undecided, since the lowest states are too close to rank with confidence. Only some starts reach its moments, and DFT often gives such a metal moments that the real one lacks, so this one's may not be real."]}, "run_times": {"this_property": ["Our DFT code, r²SCAN single point with density of states (22 atoms, 196 k-points, 1,568-point k-mesh for the density of states, spin-polarised): 4.9 min on 16 vCPUs (AMD EPYC)."]}}